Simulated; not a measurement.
{"property": "how strain changes a hop's barrier", "host": "4H-SiC", "formula": "SiC", "defect": "Sb on a site of Si paired with a vacancy of Si", "symbol": "Sb_Si–v_Si", "method": "Plane-wave PAW DFT, in a supercell of 160 sites with one k-point away from Γ, Gaussian smearing of 0.01 eV and no symmetry, at 0 K and without vibrations, dispersion or spin–orbit coupling. The starts are the lowest form and the highest saddle of the lowest path for long-range travel that a search with elastic bands had found in r²SCAN, without strain and with an older build. That path keeps the vacancy within 4.4 Å of the guest. r²SCAN relaxed the atoms to 0.005 eV/Å without strain, and to 0.01 at each strain of the series. The saddle, to twice those forces, came from a minimum-mode search that tested its curvature and order once but not its ends, and was mostly followed by relaxations across that mode and our own Newton steps along it. HSE06 and PBEsol each moved the atoms again, without strain. Each method has its own lattice and elastic constants, and its cutoff's middle is 450 eV in r²SCAN, 390 eV in HSE06 and 390 eV in PBEsol. Each relaxed cell was searched for lower electronic states, with an open shell's net spin held. A strained one starts from the unstrained structure and magnetic order, so another form may come lower under strain. Dipoles come from the stress less the perfect supercell's, averaged over the defect's own symmetry. Charged formation energies have Kumagai and Oba's correction, with r²SCAN's static permittivity and its slope in the strain. Their dipoles take the band edge's own slope, in place of the program's estimated offset. A barrier is a plain difference of energies.", "known_error": "This kind missed its check against measurements. The main methods missed five measured migration volumes, all small, by 93% of their mean size on average. Only one was in a host with a gap, germanium, where r²SCAN has the right sign but over twice the size. No saddle's anisotropy was checked. A migration volume can depend on the supercell's size, mostly in oxides and Ge. In r²SCAN a larger supercell changed 13 of 77 migration volumes by over 10% and 0.5 Å³, with a median of 19% among those. Ten of them were among the 32 in oxides, and two among the five in Ge.", "definitions": "Strain and stress are positive in tension. The conventional cell's a lies along x and its b in the plane of x and y, and tensors are listed as xx, yy, zz, yz, xz and xy. The elastic dipole is minus the formation energy's slope in the strain, with the atoms' chemical potentials fixed. The relaxation volume is that energy's slope in the pressure, where 1 Å³ is 6.24 meV/GPa. It's the crystal's change of volume at a fixed number of sites. An atom's listed neighbours are only its nearest, and may leave out bonds that are over about a tenth longer. So these volumes and the series leave out the new site that a vacancy's atom may take elsewhere, which its formation volume and enthalpy would include. A charged defect's values depend on where its electrons go, and have the Fermi level tied to the valence band's top unless they name the conduction band. Where a strain splits either edge, dipoles and slopes take its mean. The barrier is the saddle's energy over the lowest form's, which needn't lie beside it, and leaves out the defect's formation. The migration dipole is the saddle's less the mean over the lowest form's orientations, and a positive migration volume means that pressure raises the barrier. Under biaxial strain the crystal is a film on the named plane with a free face, and under uniaxial stress a bar along the named direction with free sides, both by linear elasticity. Slopes are for the printed orientation under each equivalent plane or direction. The series takes at each sign the one that lowers the energy most, as if the defect could turn, and does so for the form and the saddle separately, so it gives the easiest copy of this hop, which needn't be enough for long-range travel. The barrier's slopes hold only while a strain splits the lowest form's orientations by less than kT.", "notes": ["Another saddle on the path lay within 0.15 eV of this one, and could become the highest under strain.", "Another form lay within 0.15 eV of the lowest, and could fall below it under strain.", "Another path's top lay within 0.15 eV of this saddle, and could come lower under strain.", "This charge needn't be the stable one at a given Fermi level.", "All the methods share a supercell and k-point that needn't have the host's symmetry. Where an unpaired electron has nearly equal orbitals to choose from, that can pick one or turn the dipole."], "host_crystal": {"space_group": "P6_3mc", "a_b_c_Å": {"r²SCAN": [3.078, 3.078, 10.077], "HSE06": [3.073, 3.073, 10.056], "PBEsol": [3.078, 3.078, 10.075]}, "volume_per_atom_Å3": {"r²SCAN": 10.33, "HSE06": 10.28, "PBEsol": 10.33}, "bulk_modulus_GPa": {"r²SCAN": 227, "HSE06": 233, "PBEsol": 222}, "elastic_constants_in_r²SCAN_GPa": {"C11": 524, "C12": 108, "C13": 51, "C33": 573, "C44": 172, "C66": 208}, "band_gap_eV": {"r²SCAN": 2.61, "HSE06": 3.15, "PBEsol": 2.12}, "gap_under_pressure_meV_per_GPa": {"r²SCAN": 2.2, "HSE06": 2.4, "PBEsol": 1.1}}, "lowest_form": {"charge": -2, "net_spin_μB": 1, "structure_in_r²SCAN": {"point_group_within_0.04_Å": "1", "in_words": "One Sb has 4 C at 1.98 to 2.12 Å, and lies 0.15 Å from a site of Si, which in the perfect crystal has 4 neighbours at a mean 1.89 Å. A site of Si, which in the perfect crystal has 4 neighbours at a mean 1.89 Å, is empty, with 4 C at 1.96 to 2.09 Å from its middle. The largest moments, in μB, are 0.54 on C.", "nearest_atoms_Å": ["Sb -1.46 0.01 -0.01", "C 0.01 1.07 -0.76", "C 1.47 0.00 2.07", "C -1.60 -0.01 2.06", "C 1.46 -1.95 -0.69", "C -1.61 -1.95 -0.68", "C 3.17 0.99 -0.69", "C -3.25 0.93 -0.66"]}, "Bader_charges_and_volumes_in_r²SCAN": "Sb +1.82 e and 13.7 Å³; the perfect host's C -2.89 e and 16.4 Å³; the perfect host's Si +2.89 e and 4.2 Å³", "elastic_dipole_eV": {"r²SCAN": [7.8, 17.4, 25.5, -0.4, -0.4, -1.1], "HSE06": [8.3, 17.8, 25.5, -0.4, -0.4, -1.0], "PBEsol": [6.8, 15.0, 24.3, -0.5, -0.6, -1.1]}, "relaxation_volume_Å3": {"r²SCAN": 12.0, "HSE06": 11.9, "PBEsol": 11.1}, "relaxation_volume_with_the_Fermi_level_at_the_conduction_band_Å3": {"r²SCAN": 11.3, "HSE06": 11.1, "PBEsol": 10.8}}, "saddle": {"charge": -2, "net_spin_μB": 1, "structure_in_r²SCAN": {"point_group_within_0.04_Å": "m", "in_words": "One Sb has 4 C at 1.96 to 2.08 Å, and lies on a site of Si, which in the perfect crystal has 4 neighbours at a mean 1.89 Å. One Si lies between the sites, with 1 C at 1.75 Å and 1 Si at 2.43 Å. A site of Si, which in the perfect crystal has 4 neighbours at a mean 1.89 Å, is empty, with 4 C at 1.94 to 2.02 Å from its middle. A second has the same distances. The largest moments, in μB, are 0.26 on C, 0.21 on C and 0.20 on C.", "nearest_atoms_Å": ["Si 0.88 0.51 0.24", "Sb -1.80 -1.04 -0.07", "C -0.27 -0.15 -0.92", "C 1.21 -0.92 1.85", "C -0.20 1.50 1.85", "C 1.38 2.42 -0.68", "C 2.79 -0.02 -0.68", "C -1.97 2.52 -0.76", "C 1.20 -2.97 -0.76", "C -3.52 -0.12 -0.78", "C -1.86 -3.00 -0.77", "C -1.84 -1.06 2.01", "Si 2.96 1.70 -0.12"]}, "Bader_charges_and_volumes_in_r²SCAN": "Sb +1.80 e and 14.1 Å³; Si +2.58 e and 5.4 Å³", "elastic_dipole_eV": {"r²SCAN": [15.5, 2.6, 23.6, 2.8, 4.9, 11.2], "HSE06": [15.2, 1.8, 22.7, 2.8, 4.9, 11.6], "PBEsol": [13.5, 1.2, 21.7, 2.5, 4.3, 10.7]}, "relaxation_volume_Å3": {"r²SCAN": 9.9, "HSE06": 9.1, "PBEsol": 8.8}, "relaxation_volume_with_the_Fermi_level_at_the_conduction_band_Å3": {"r²SCAN": 9.1, "HSE06": 8.4, "PBEsol": 8.4}}, "hop": {"largest_moves_between_its_ends": "Si by (1.5, -2.7, 0.0) Å", "barrier_eV": {"r²SCAN": 2.74, "HSE06": 2.77, "PBEsol": 2.32}, "migration_dipole_eV": {"r²SCAN": [2.9, -10.0, -1.9, 2.8, 4.9, 11.2], "HSE06": [2.1, -11.2, -2.8, 2.8, 4.9, 11.6], "PBEsol": [2.6, -9.7, -2.6, 2.5, 4.3, 10.7]}, "migration_volume_Å3": {"r²SCAN": -2.1, "HSE06": -2.7, "PBEsol": -2.3}, "slopes_of_the_barrier": {"meV_per_%_of_biaxial_strain": {"(0 0 1)": {"r²SCAN": 67, "HSE06": 85, "PBEsol": 65}}, "meV_per_%_of_strain_under_uniaxial_stress": {"[1 0 0], [1 1 0]": {"r²SCAN": -51, "HSE06": -47, "PBEsol": -49}, "[0 1 0]": {"r²SCAN": 182, "HSE06": 195, "PBEsol": 176}}}, "classical_rates_with_an_assumed_prefactor_of_1e13_per_s": {"at_400_°C": {"log10_of_hops_per_s": {"r²SCAN": -7.5, "HSE06": -7.8, "PBEsol": -4.4}, "factor_at_1_GPa_of_pressure": {"r²SCAN": 1.3, "HSE06": 1.3, "PBEsol": 1.3}, "range_of_the_methods_in_decades": 3.4}, "at_1000_°C": {"log10_of_hops_per_s": {"r²SCAN": 2.1, "HSE06": 2.0, "PBEsol": 3.8}, "factor_at_1_GPa_of_pressure": {"r²SCAN": 1.1, "HSE06": 1.2, "PBEsol": 1.1}, "range_of_the_methods_in_decades": 1.8}}}, "agreement_of_the_methods": "Each of the defect's volumes and slopes has 3 methods. Of the 8 that aren't close to zero, they agree on every sign, and their range is a median 9% of the largest size.", "series_in_r²SCAN": {"hydrostatic_pressure": {"volume_change_%": [-1.5, 0.0, 1.5], "pressure_GPa": [3.51, 0.0, -3.3], "lowest_form": {"mean_distance_from_Sb_to_its_4_nearest_C_Å": [2.049, 2.057, 2.066], "mean_distance_from_an_empty_site_of_Si_to_its_neighbours_Å": [2.018, 2.045, 2.072]}, "saddle": {"mean_distance_from_Sb_to_its_4_nearest_C_Å": [2.043, 2.052, 2.061], "mean_distance_from_an_empty_site_of_Si_to_its_neighbours_less_any_that_has_left_its_site_Å": [1.949, 1.967, 1.986]}, "barrier_eV": [2.696, 2.742, 2.785]}, "biaxial_strain_on_(0 0 1)": {"strain_%": [-2.0, -1.0, 0.0, 1.0, 2.0], "stress_GPa": [-13.58, -6.51, 0.0, 5.98, 11.45], "volume_change_per_unit_strain": 1.82, "lowest_form": {"mean_distance_from_Sb_to_its_4_nearest_C_Å": [2.041, 2.049, 2.057, 2.066, 2.074], "mean_distance_from_an_empty_site_of_Si_to_its_neighbours_Å": [1.978, 2.011, 2.045, 2.08, 2.114]}, "saddle": {"mean_distance_from_Sb_to_its_4_nearest_C_Å": [2.032, 2.042, 2.052, 2.062, 2.072], "mean_distance_from_an_empty_site_of_Si_to_its_neighbours_less_any_that_has_left_its_site_Å": [1.922, 1.945, 1.967, 1.99, 2.013]}, "barrier_eV": [2.604, 2.674, 2.742, 2.808, 2.87]}, "uniaxial_stress_along_[1 0 0]_unless_another_is_named": {"strain_%": [-1.0, 0.0, 1.0], "stress_GPa": [-5.12, 0.0, 4.86], "volume_change_per_unit_strain": 0.73, "lowest_form": {"direction": ["[1 0 0]", null, "[0 1 0]"], "mean_distance_from_Sb_to_its_4_nearest_C_Å": [2.057, 2.057, 2.062], "mean_distance_from_an_empty_site_of_Si_to_its_neighbours_Å": [2.031, 2.045, 2.058]}, "saddle": {"direction": ["[0 1 0]", null, "[1 0 0]"], "mean_distance_from_Sb_to_its_4_nearest_C_Å": [2.048, 2.052, 2.056], "mean_distance_from_an_empty_site_of_Si_to_its_neighbours_less_any_that_has_left_its_site_Å": [1.957, 1.967, 1.976]}, "barrier_eV": [2.621, 2.742, 2.726]}}, "run_times": ["r²SCAN relaxation and search for lower states of the perfect supercell, in the DFT code (160 atoms): 68 s on 8 vCPUs (AMD EPYC).", "r²SCAN relaxation and search for lower states, in the DFT code (159 atoms): 434 s on 8 vCPUs (Intel Xeon).", "r²SCAN relaxations and searches for lower states under strain of the perfect supercell, in the DFT code, 4 runs (160 atoms): 83 to 167 s each on 8 vCPUs (AMD EPYC).", "r²SCAN relaxations and searches for lower states under strain, in the DFT code (159 atoms): 1,964 s on 8 vCPUs (Intel Xeon).", "r²SCAN saddle search and search for lower states, in the DFT code (159 atoms): 1,219 s on 8 vCPUs (Intel Xeon).", "r²SCAN saddle searches and searches for lower states under strain, in the DFT code (159 atoms): 1,993 s on 8 vCPUs (Intel Xeon).", "HSE06 relaxation and search for lower states of the perfect supercell, in the DFT code (160 atoms): 23 s on one H100.", "HSE06 relaxation and search for lower states, in the DFT code (159 atoms): 623 s on 8 vCPUs (Intel Xeon).", "HSE06 saddle search and search for lower states, in the DFT code (159 atoms): 1,741 s on 8 vCPUs (Intel Xeon).", "PBEsol relaxation and search for lower states of the perfect supercell, in the DFT code (160 atoms): 33 s on 8 vCPUs (AMD EPYC).", "PBEsol relaxation and search for lower states, in the DFT code (159 atoms): 167 s on 8 vCPUs (Intel Xeon).", "PBEsol saddle search and search for lower states, in the DFT code (159 atoms): 125 s on 8 vCPUs (Intel Xeon)."]}